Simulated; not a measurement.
{"property": "formation energy and charge levels of a defect in a 2D semiconductor or insulator", "host": "monolayer PdSe₂ (pentagonal)", "formula": "PdSe2", "defect": "B on a site of Se", "symbol": "B_Se", "series": ["Atoms on a site of Se, in monolayer PdSe₂, with what is put in changing", "Monolayers with B on the site of an anion, with the host changing"], "method": "Plane-wave PAW DFT in our DFT code, on a free-standing monolayer that repeats only in its plane, with no symmetry and no vibrations. r²SCAN+rVV10 made 65 rough relaxations in a cell of 48 sites at one k-point, from different sites, remade bonds, random moves and net spins, and from the lowest neutral shapes among 120 relaxations in a learned potential. The search had no starts from the learned potential PET-MAD. In 3,051 other cases its starts gave a neutral form over 0.1 eV (4% of a typical gap) below the other first starts' in 1.0%, and such a form of another defect in 2.4%. That test covered only neutral states. r²SCAN+rVV10 relaxed the lowest few at each charge in the main cell of 72 sites at Γ, and HSE06, which has no dispersion here, relaxed the lowest few of those, and each charge's shape at the next. r²SCAN+rVV10 also tried HSE06's lowest. rev-vdW-DF2 relaxed only r²SCAN+rVV10's lowest, or failing that HSE06's. Each of these three functionals has its own lattice, which is held. Forces were brought under 0.025 eV/Å. The charges from −2 to +2 were tried. The screened hybrid is a single point on HSE06's structure. It is r²SCAN with a share of exact exchange that follows the sheet's calculated screening, from 7% at short range to 100% at long range. Spin–orbit coupling is only in the values that name it, which are single points with any moment along the normal. Each listed charge's lowest state in the main cell was tested by our DFT code's search for lower electronic states. A charged cell is corrected to a lone defect by our own form of the dielectric-slab correction (after Komsa and others, Phys. Rev. X 4, 031044), with r²SCAN+rVV10's static polarisabilities and the far atoms' potentials.", "lab_check_and_known_error": "This kind missed its lab check for levels, sites and ionisation energies, and passed it for the type of doping. The levels were measured by tunnelling in Mo and W dichalcogenides on substrates, while these sheets are free, and are themselves uncertain by 0.1 to 0.35 eV. With spin–orbit shifts added, HSE06's one-electron levels missed 21 measured depths by 0.30 eV on average (14% of the gap, against a mark of 10%), mostly by being shallower, and ordered 87% of clearly different pairs rightly. Its charge transition levels missed 12 by 0.29 eV (15%), the screened hybrid's by 0.27 (14%), and both ordered only 55% rightly. HSE06 had the measured type of doping in 24 of 26 cases, and the site, shape or spin in 10 of 14, some of them measured on thicker crystals, and two hosts' ionisation energies missed by 3% on average. Before doubtful measurements were set aside those were 25 of 29, 10 of 15 and, for three hosts, 6%. No formation energy was checked against a measurement. In r²SCAN+rVV10, and mostly in Mo and W dichalcogenides, a cell about twice as large moved formation energies and levels by 0.02 eV on average (under 1% of the mean energy or gap), though a shallow carrier's can move by 0.2. In that functional VASP repeated 49 formation energies to 0.02 eV on average (0.7% of their mean size), and 99 levels to under 0.01 eV (0.3% of the gap). In 59 cases from across this kind, a search with three times the starts found an HSE06 state that was over 0.1 eV lower (4% of a typical gap) at 10 of 195 charges, by up to 0.85 eV, though at none in a Mo or W dichalcogenide.", "definitions": "A defect counts as named while its guests stay near their sites and no other atom leaves its own by most of a bond. Other defects of the same atoms, such as swaps, weren't searched in full. Charge transition levels are thermodynamic, between the lowest shapes and spins found at each charge, and include the weakly screened energy of charging a sheet in vacuum. Of the band gaps, only the screened hybrid's and G₀W₀'s have that energy too, so a level just beyond another method's edge (a negative depth) can be inside a free sheet's gap. The screened hybrid's depths can be a few tenths of an eV too large, as its gap is mostly wider than G₀W₀'s and lacks spin–orbit coupling. A substrate or a dielectric would narrow the gap, and make donors and acceptors shallower. A carrier spreads over the cell if its mean weight on the outer half of the atoms is over 60% of that on all. A charge that is only such a carrier isn't counted, and a method that doesn't hold a charge has no value for its levels. A defect that is positive at mid-gap acts as a donor, and one that is negative as an acceptor, while a neutral one may still be a deep trap. There two charges are given where a level lies within 0.1 eV, and a neutral defect's spread carrier counts as given up. The screening length is 2π times the in-plane polarisability. One-electron levels are Kohn–Sham eigenvalues above that method's valence band, aligned by the far atoms with no charge correction. They're among the ten bands on either side of the last filled one, less those that spread over the cell. Without spin or spin–orbit coupling each holds two electrons. HSE06's solid reservoirs have r²SCAN+rVV10's cells, which are scaled to its own minimum unless they hold layers, chains or molecules. In a limit that is rich in one of the host's elements, the monolayer sets the other's, and no further compound is considered. A method in which the monolayer is unstable against its elements has no such limits. Heights count from the bent sheet, and nearest atoms are in Å from the defect's middle, with z along the normal. Moments are Hirshfeld's. A small v is a vacancy.", "notes": ["HSE06 suits metals poorly, so its formation energies that rest on metallic Pd are less sure, though the levels don't rest on that. In HSE06, r²SCAN+rVV10 and rev-vdW-DF2 that metal has a cohesion of about 3.0, 4.4 and 4.0 eV an atom.", "At the charge +2, r²SCAN+rVV10 didn't hold a further hole at the defect.", "At the charge -2, r²SCAN+rVV10 didn't hold a further electron at the defect."], "host_values": {"lattice_constants_Å": {"HSE06": [5.681, 5.846], "r²SCAN+rVV10": [5.642, 5.846], "rev-vdW-DF2": [5.678, 5.882]}, "bonds_in_HSE06_Å": {"Se–Se": [2.37], "Pd–Se": [2.43, 2.44]}, "band_gap_eV": {"HSE06": 2.21, "screened hybrid": 2.8, "r²SCAN+rVV10": 1.61, "rev-vdW-DF2": 1.39, "r²SCAN+rVV10 with spin–orbit coupling": 1.6, "G₀W₀ from r²SCAN, on HSE06's structure": 2.54}, "valence_band_from_the_vacuum_eV": {"HSE06": -5.97, "screened hybrid": -6.3, "r²SCAN+rVV10": -5.61, "rev-vdW-DF2": -5.6, "r²SCAN+rVV10 with spin–orbit coupling": -5.61}, "static_screening_length_in_r²SCAN+rVV10_Å": 28.5, "formation_energy_eV_per_formula_unit": {"HSE06": -1.3, "r²SCAN+rVV10": -0.51, "rev-vdW-DF2": -0.38}}, "formation_energy_when_neutral_eV": {"from α-B and solid Se (P3_121)": {"HSE06": 2.6, "r²SCAN+rVV10": 2.33, "rev-vdW-DF2": 2.18}, "on the two limits": "They are lower bounds, since a guest's own compounds with the host's elements may form first, which can raise them by several eV.", "Se-rich, with B from α-B": {"HSE06": 2.6, "r²SCAN+rVV10": 2.33, "rev-vdW-DF2": 2.18}, "Pd-rich, with B from α-B": {"HSE06": 1.95, "r²SCAN+rVV10": 2.08, "rev-vdW-DF2": 1.99}}, "charge_with_the_Fermi_level_at_mid_gap": {"HSE06": "-1", "screened hybrid": "-1", "r²SCAN+rVV10": "0 or -1", "rev-vdW-DF2": "0 or -1"}, "charges_stable_within_the_gap": {"HSE06": [0, -1], "screened hybrid": [1, 0, -1]}, "charge_transition_levels": [{"transition": "(+1/0)", "from_the_vacuum_eV": {"HSE06": -5.99, "screened hybrid": -5.99, "r²SCAN+rVV10": -5.82, "rev-vdW-DF2": -5.81, "r²SCAN+rVV10 with spin–orbit coupling": -5.81}, "above_the_valence_band_eV": {"HSE06": -0.02, "screened hybrid": 0.31, "r²SCAN+rVV10": -0.2, "rev-vdW-DF2": -0.21, "r²SCAN+rVV10 with spin–orbit coupling": -0.21}, "below_the_conduction_band_eV": {"HSE06": 2.23, "screened hybrid": 2.5, "r²SCAN+rVV10": 1.81, "rev-vdW-DF2": 1.6, "r²SCAN+rVV10 with spin–orbit coupling": 1.81}}, {"transition": "(0/-1)", "from_the_vacuum_eV": {"HSE06": -5.02, "screened hybrid": -5.02, "r²SCAN+rVV10": -4.89, "rev-vdW-DF2": -4.93, "r²SCAN+rVV10 with spin–orbit coupling": -4.88}, "above_the_valence_band_eV": {"HSE06": 0.96, "screened hybrid": 1.28, "r²SCAN+rVV10": 0.73, "rev-vdW-DF2": 0.67, "r²SCAN+rVV10 with spin–orbit coupling": 0.72}, "below_the_conduction_band_eV": {"HSE06": 1.25, "screened hybrid": 1.53, "r²SCAN+rVV10": 0.88, "rev-vdW-DF2": 0.72, "r²SCAN+rVV10 with spin–orbit coupling": 0.88}}], "agreement_of_the_methods": "HSE06, r²SCAN+rVV10 and rev-vdW-DF2 agree on the sign of the formation energy from the elements, and span 0.42 eV, or 16% of the largest. HSE06, screened hybrid, r²SCAN+rVV10 and rev-vdW-DF2 agree on its charge at mid-gap, though a level lies close to there. From the vacuum, the 4 functionals' (+1/0) levels span 0.18 eV, or 8% of HSE06's gap. From the vacuum, the 4 functionals' (0/-1) levels span 0.13 eV, or 6% of HSE06's gap.", "states": [{"charge": 1, "method": "HSE06", "net_spin_μB": 0, "structure": "One B lies 1.02 Å inwards and 0.22 Å sideways from a site of Se, with 1 Se at 1.90 Å and 2 Pd at 2.07 and 2.09 Å. Around a taken site of Se, Pd–Pd has closed from 4.08 to 3.22 Å. The sheet bends by 0.2 Å across the cell.", "Bader_charges_e": ["B +0.58"], "one_electron_levels_in_the_gap_eV": {"HSE06": ["0.78: empty, 52% on Se, 39% on Pd, 9% on B", "1.96: empty, 52% on Se, 39% on Pd, 9% on B", "2.06: empty, 52% on Se, 38% on Pd, 9% on B", "2.11: empty, 56% on Se, 41% on Pd"], "r²SCAN+rVV10 with spin–orbit coupling": ["0.36 (×2): empty", "1.40 (×2): empty", "1.50 (×2): empty", "1.53 (×2): empty"]}, "charge_correction_eV": 0.65, "nearest_atoms": ["B 0.00 0.00 -0.44", "Se -1.17 1.30 -1.18", "Pd -0.19 -2.04 -0.11", "Pd 2.07 0.26 -0.23", "Se -2.56 -1.64 -0.83", "Se 1.57 2.56 0.61", "Pd -3.29 0.56 -0.18", "Se 1.92 -3.06 0.69", "Pd -0.53 3.46 -0.21", "Se 3.02 -1.88 -1.01"]}, {"charge": 0, "method": "HSE06", "net_spin_μB": 1, "structure": "One B lies 0.89 Å inwards from a site of Se, with 1 Se at 1.94 Å and 2 Pd at 2.08 and 2.10 Å. The sheet bends by 0.2 Å across the cell.", "largest_moments_μB": ["B 0.15", "Se 0.15", "Se 0.12", "Pd 0.12", "Pd 0.12"], "Bader_charges_e": ["B +0.61"], "one_electron_levels_in_the_gap_eV": {"HSE06": ["0.11: up, filled, 61% on Se, 29% on Pd, 10% on B", "0.77: down, empty, 51% on Se, 34% on Pd, 14% on B"], "r²SCAN+rVV10 with spin–orbit coupling": ["0.10: filled", "0.36: empty"]}, "nearest_atoms": ["B 0.00 0.00 -0.27", "Se -1.26 1.37 -0.82", "Pd -0.54 -2.01 -0.17", "Pd 2.02 0.57 -0.25", "Se 1.48 2.78 0.65", "Se -2.83 -1.48 -0.86", "Se 1.63 -2.84 0.62", "Se 2.82 -1.61 -1.00", "Pd -3.48 0.70 -0.08", "Pd -0.67 3.61 -0.09"]}, {"charge": -1, "method": "HSE06", "net_spin_μB": 0, "structure": "One B lies 0.85 Å inwards and 0.20 Å sideways from a site of Se, with 1 Se at 1.99 Å and 2 Pd at 2.06 Å. The sheet bends by 0.2 Å across the cell.", "Bader_charges_e": ["B +0.60"], "one_electron_levels_in_the_gap_eV": {"HSE06": ["0.09: filled, 71% on Se, 29% on Pd", "0.38: filled, 58% on Se, 29% on Pd, 13% on B"], "r²SCAN+rVV10 with spin–orbit coupling": ["0.08 (×2): filled", "0.30 (×2): filled"]}, "charge_correction_eV": 0.66, "nearest_atoms": ["B 0.00 0.00 -0.24", "Se -1.35 1.41 -0.61", "Pd 1.93 0.72 -0.35", "Pd -0.71 -1.93 -0.23", "Se 2.68 -1.47 -1.04", "Se 1.37 2.88 0.63", "Se 1.46 -2.71 0.54", "Se -2.98 -1.35 -0.90", "Pd -3.62 0.79 -0.02", "Pd -0.79 3.70 -0.05"]}], "run_times": ["r²SCAN+rVV10 single point in our DFT code (48 atoms): 26 s on 4 vCPUs (AMD EPYC).", "r²SCAN+rVV10 rough relaxations of the search, up to eight in turn, in our DFT code, 18 runs (48 atoms): 95 to 1,802 s each on 4 vCPUs (AMD EPYC 9755).", "relaxations with a learned potential, and not DFT (48 atoms): 3 s on one shared H100.", "r²SCAN+rVV10 single point in our DFT code, 5 runs (72 atoms): 30 to 114 s each on 16 vCPUs (AMD EPYC, AMD EPYC 9755).", "r²SCAN+rVV10 relaxation in our DFT code, 7 runs (72 atoms): 116 to 260 s each on 16 vCPUs (AMD EPYC 9755, Intel Xeon 6975P-C).", "HSE06 single point in our DFT code (72 atoms): 16 s on one H200.", "HSE06 relaxation in our DFT code, 7 runs (72 atoms): 12 to 16 s each on one H100.", "HSE06 search for a lower electronic state in our DFT code, 3 runs (72 atoms): 28 to 42 s each on one H100.", "r²SCAN+rVV10 search for a lower electronic state in our DFT code, 3 runs (72 atoms): 271 to 301 s each on 16 vCPUs (AMD EPYC 9755).", "screened hybrid single point in our DFT code (72 atoms): 26 s on one H200.", "screened hybrid single point with a search for a lower electronic state in our DFT code, 3 runs (72 atoms): 37 to 71 s each on one H100.", "rev-vdW-DF2 single point in our DFT code (72 atoms): 23 s on 16 vCPUs (AMD EPYC).", "rev-vdW-DF2 relaxation with a search for a lower electronic state in our DFT code, 3 runs (72 atoms): 76 to 171 s each on 16 vCPUs (AMD EPYC 9755, Intel Xeon 6975P-C).", "r²SCAN+rVV10 spin–orbit single point in our DFT code (72 atoms): 11 s on one H200.", "r²SCAN+rVV10 spin–orbit single point with a search for a lower electronic state in our DFT code, 3 runs (72 atoms): 17 to 29 s each on one H100."]}